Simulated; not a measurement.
{"formula": "MnRh2Se4", "space_group": "Fd-3m", "property": "lattice thermal conductivity", "of": {"temperature_K": 600}, "method": {"name": "the phonons' Boltzmann equation with three-phonon, four-phonon and isotope scattering but none by spins, and wave-like tunnelling between branches, on forces from r²SCAN", "program": "The DFT code, phono3py 4.13 and FourPhonon 1.3, with our own scripts for the force constants", "known_error": "In our test of r²SCAN near 300 K on 44 crystals that are bonded in three dimensions, it lay typically 13% above single crystals' measured values and 50% above polycrystals', and one in ten was off by a factor of 2. None of those was a metal or a magnet, or held hydrogen."}, "notes": ["The crystal is taken as perfectly ordered, and any mixing of its elements on one kind of site, as in a solid solution, would usually lower the conductivity, and greatly if their masses differ widely.", "The conductivity is a mean over directions, for the perfect lattice as it is at 0 K, whether or not that survives to this temperature.", "The force constants were fitted to the forces in 44 randomly displaced supercells, with Born charges found by perturbation theory with PBEsol+U, on the crystal as relaxed in that, with a U of 3.9 eV on Mn.", "The forces are those of the antiferromagnetic state that was calculated, at 0 K. Heat that the spins carry is left out, and so is their scattering of phonons. That scattering would lower the lattice's part, above all where the spins are disordered. In our test at 300 K, MnF₂, MnO and MnTe, and NiO and Fe₂O₃ with a U, came out at 0.7 to 1.4 times their measured conductivities, but Cr₂O₃ at 3.4 times.", "The strongest bonds set the cubic forces' share, which says little of a loosely held atom.", "The carriers' medians are weighted by the heat that each mode carries, and that of the free path needn't be the product of the other two. These medians follow whichever modes still carry the heat, so more scattering can raise them.", "Branches are counted from the lowest at each wavevector.", "The phonons' mesh has 729 wavevectors, and a listed mode's share of the heat is that of all its equivalent wavevectors together. The modes nearest Γ also stand for the longer waves that the mesh misses, so their shares, and those of the lowest frequencies, depend on the mesh.", "Tunnelling between branches is in the conductivity, and is left out of the shares of the heat and of the medians.", "The heat capacity and the diffusivity too are the vibrations' alone.", "Wavevectors q are in the reciprocal axes of the conventional cell.", "The remaining notes are on the crystal's structure and ground state.", "r²SCAN can choose the wrong magnetic order, or give one to a crystal that really has none."], "caution": "The crystal's structure or ground state is in some doubt; see the notes after the results.", "structure": {"origin_choice": 2, "cell": {"a": 10.517}, "sites": [["Mn", "8a", 0.125, 0.125, 0.125], ["Rh", "16d", 0.5, 0.5, 0.5], ["Se", "32e", 0.2632, 0.2632, 0.2632]], "relaxed_in": "r²SCAN", "starting_structure": "a calculated one from the Alexandria database"}, "values": {"conductivity_W_per_m_K": 7.1, "isotopically_pure_conductivity_W_per_m_K": 7.2, "conductivity_in_100_nm_grains_W_per_m_K": 4.2, "frequency_below_which_heat_is_carried_in_100_nm_grains_cm-1": {"50%": 59, "90%": 151}, "percent_of_heat_by_the_lowest_three_branches_in_100_nm_grains": 65, "lattice_thermal_diffusivity_mm2_per_s": 3.6, "isochoric_heat_capacity_MJ_per_m3_K": 1.96, "heat_carriers": {"median_free_path_nm": 61, "median_speed_km_per_s": 2.2, "median_lifetime_ps": 23, "percent_of_heat_capacity_that_carries_half_the_heat": 1.2}, "frequency_below_which_heat_is_carried_cm-1": {"50%": 46, "90%": 125}, "percent_of_heat_by_frequency_cm-1": {"0 to 20": 14, "20 to 40": 28, "40 to 60": 26, "60 to 80": 11, "80 to 100": 6, "100 to 120": 4, "120 to 140": 3, "140 to 160": 3, "over 160": 4}, "percent_of_heat_by_branch": {"1": 26, "2": 31, "3": 21, "4": 1, "5": 2, "6": 3, "7 to 42": 14}, "modes_that_carry_the_most_heat": [{"branch": 3, "at": "q = (1/9, 1/9, 1/9)", "equivalent_wavevectors": 8, "frequency_cm-1": 28, "speed_km_per_s": 4.5, "lifetime_ps": 67, "percent_of_heat": 5.6}, {"branch": 1, "at": "q = (1/9, 1/9, 1/9)", "equivalent_wavevectors": 8, "frequency_cm-1": 13, "speed_km_per_s": 2.1, "lifetime_ps": 210, "percent_of_heat": 3.9}, {"branch": 2, "at": "q = (1/9, 1/9, 1/9)", "equivalent_wavevectors": 8, "frequency_cm-1": 13, "speed_km_per_s": 2.1, "lifetime_ps": 210, "percent_of_heat": 3.9}, {"branch": 3, "at": "q = (1/3, 1/9, 1/9)", "equivalent_wavevectors": 24, "frequency_cm-1": 51, "speed_km_per_s": 4.1, "lifetime_ps": 23, "percent_of_heat": 3.4}, {"branch": 2, "at": "q = (2/9, 0, 0)", "equivalent_wavevectors": 6, "frequency_cm-1": 17, "speed_km_per_s": 2.4, "lifetime_ps": 180, "percent_of_heat": 2.9}, {"branch": 1, "at": "q = (2/9, 0, 0)", "equivalent_wavevectors": 6, "frequency_cm-1": 17, "speed_km_per_s": 2.4, "lifetime_ps": 180, "percent_of_heat": 2.9}, {"branch": 2, "at": "q = (1/3, 1/9, 1/9)", "equivalent_wavevectors": 24, "frequency_cm-1": 27, "speed_km_per_s": 2.2, "lifetime_ps": 65, "percent_of_heat": 2.9}, {"branch": 3, "at": "q = (2/9, 2/9, 0)", "equivalent_wavevectors": 12, "frequency_cm-1": 44, "speed_km_per_s": 4.2, "lifetime_ps": 32, "percent_of_heat": 2.7}], "heat_capacity_weighted_anharmonic_linewidth_percent_of_frequency": 0.95, "cubic_forces_at_classical_thermal_displacements_percent_of_harmonic": 23, "four_phonon_percent_of_heat_carrying_phonons_scattering": 8, "tunnelling_percent_of_conductivity": 4}, "ground_state": {"method": "r²SCAN", "program": "dft", "energy_above_hull_meV_per_atom": 0, "magnetic_order": "antiferromagnetic"}, "notes_on_the_results": {"notes": ["The conductivity would be 10% higher without four-phonon scattering, and 1% lower in the relaxation-time approximation.", "Our own correction for the longest sound waves, which phono3py's mesh samples poorly, gives 11% of the conductivity.", "The grains' walls are taken to scatter every phonon. The conductivity in grains includes 0.27 W/(m K) of tunnelling, which was calculated again with the walls' scattering added to the modes' widths.", "Tunnelling isn't calculated again for the mean values without four-phonon scattering and with one isotope of each element, but is held at 0.28 W/(m K).", "By the fitted force constants, the lowest optical mode at Γ is 96 cm⁻¹, with 58% of its kinetic energy on Se and 42% on Rh; and the lowest mode of the waves that double the cell, at L, is 49 cm⁻¹, moving the atoms mostly across the wavevector, with 58% of its kinetic energy on Se and 36% on Rh. A mode can be low because its atoms are heavy, so these shares needn't show which atom is held most loosely.", "A separate calculation of its harmonic spectrum, by frozen waves, found no imaginary mode at its own wavevectors.", "The remaining notes are on the crystal's structure and ground state.", "Without a U, the gap in r²SCAN of a compound with moments on an open d shell can be several times too narrow."]}, "run_times": {"this_property": ["Drawing of randomly displaced supercells: 1 s on 4 vCPUs (AMD EPYC).", "r²SCAN single point, 48 runs (spin-polarised): from 21 s (42 atoms, 9 k-points) to 2.8 min (70 atoms, 12 k-points) on 16 vCPUs (AMD EPYC), summing to 41 min.", "PBEsol+U single point, 3 runs (14 atoms, spin-polarised): from 7 s (3×3×3 k-mesh) to 15 s (5×5×5 k-mesh) on 4 vCPUs (AMD EPYC), summing to 37 s.", "PBEsol+U relaxation (14 atoms, 4×4×4 k-mesh, spin-polarised, 5 steps): 22 s on 4 vCPUs (AMD EPYC).", "PBEsol+U single point with band energies, 2 runs (14 atoms, 5×5×5 k-mesh, spin-polarised): 23 s (bands at 13 k-points) and 30 s (bands at 34 k-points) on 4 vCPUs (AMD EPYC).", "PBEsol+U DFPT permittivity and Born charges with their ground state (14 atoms, 5×5×5 k-mesh, further k-points of its own for the field's response, spin-polarised): 45 s on 16 vCPUs (AMD EPYC).", "phono3py and FourPhonon, phonon Boltzmann transport with three-phonon scattering and randomly sampled four-phonon processes, after a fit of force constants to given forces (14 atoms, 729 three-phonon q-points): 1.7 min on 16 vCPUs (AMD EPYC).", "Together these used 12 vCPU-hours."]}}